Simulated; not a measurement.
{"formula": "Sr3SiO", "space_group": "Pnma", "property": "band gap under pressure", "method": {"name": "r²SCAN+rVV10, from cells of slightly less and more volume with the shape and atoms relaxed, at 0 K", "program": "dft", "known_error": "In our tests of r²SCAN on nine mostly stiff crystals without moments, the gap's dE/d ln V was on average 1.0 eV from the measured one and its dE/dP 7 meV per GPa, though a soft crystal's error per GPa can be many times that."}, "caution": "The crystal's structure or ground state is in some doubt; see the notes after the results.", "structure": {"cell": {"a": 7.099, "b": 10.044, "c": 7.103}, "sites": [["Sr", "4c", 0.0069, 0.25, 0.0559], ["Sr", "8d", 0.2235, 0.0289, 0.7233], ["Si", "4c", 0.4811, 0.25, -0.004], ["O", "4a", 0, 0, 0]], "relaxed_in": "r²SCAN+rVV10", "starting_structure": "a measured one from the Crystallography Open Database"}, "values": {"gap_slope_with_pressure_meV_per_GPa": -48.4, "gap_slope_with_log_volume_eV": 2.51, "least_direct_gap_slope_with_log_volume_eV": 2.51, "hydrostatic_bulk_modulus_GPa": 51.9}, "ground_state": {"method": "r²SCAN+rVV10", "program": "dft", "energy_above_hull_meV_per_atom": 0, "band_gap_eV": 0.48, "magnetic_order": "none"}, "notes_on_the_results": {"notes": ["With 2% less and more volume (steps of 0.02 in ln V), and the shape and atoms relaxed, the pressure changes by +1.08 and −0.99 GPa, which is a bulk modulus of 51.9 GPa. Each 1% of volume changes a by 0.37%, b by 0.33% and c by 0.30%.", "The r²SCAN+rVV10 gap changes by −53 meV when squeezed and by +48 meV when stretched, so dE/d ln V is 2.51 eV and dE/dP is −48.4 meV per GPa.", "The gap stays direct, so the least direct gap has nearly the same slope.", "The remaining notes are on the crystal's structure and ground state.", "In r²SCAN+rVV10, a gap as narrow as this crystal's is often half the real one, or less."]}, "run_times": {"this_property": ["r²SCAN+rVV10 relaxation in a fixed cell, 6 runs (20 atoms, 72 k-points): from 15 s (1 step) to 2.4 min (4 steps) on 16 vCPUs, summing to 6.7 min.", "r²SCAN+rVV10 single point with band energies, 3 runs (20 atoms, bands at 33 k-points): from 26 s (72 k-points) to 36 s (54 k-points) on 16 vCPUs, summing to 97 s.", "Together these used 2.2 vCPU-hours."]}}